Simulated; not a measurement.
{"formula": "Li2C6H4O8S2·2H2O", "space_group": "P-1", "property": "Seebeck coefficient against doping and temperature", "of": {"carriers": "electrons"}, "method": {"name": "Boltzmann equation at a constant relaxation time, on HSE06's bands with spin–orbit coupling, as our own script fitted them to its levels and r²SCAN's", "program": "The DFT code and BoltzTraP2 26.3.1", "known_error": "In our only tests with gaps over 1 eV in r²SCAN, on three oxides and TiCoSb, whose gaps reach 2.2 eV, it fell short of all 14 measured coefficients, typically by a third. Our checks add no k-points between the lines that a note describes, so a value can occasionally be off by several times what they show, above all where many bands cross near an edge, as in a supercell."}, "notes": ["Each mass is that of one parabolic band with as many electrons and the same conductivity or Seebeck coefficient.", "While one sign of carrier conducts, the coefficient depends on how the relaxation time changes with energy, and not on its length. The second set of values has scattering in proportion to the density of states, which in doped crystals missed measurements by more, nearly always falling short, and sometimes had the wrong sign.", "The highest power factor is sought among the dopings of 10¹⁷ to 10²¹ per cm³ that give the coefficient the carriers' own sign, and leave the Fermi level within 0.5 eV of the gap.", "Doping only moves the Fermi level in the static crystal's bands, which is crude at 10²¹ per cm³. Phonon drag and polarons are left out, and whether the crystal can be so doped or so heated isn't calculated.", "The remaining notes are on the crystal's structure and ground state.", "The gap in r²SCAN+rVV10 is typically 20 to 30% too narrow, by our tests."], "caution": "Some of these results are doubtful; see the notes after them.", "structure": {"cell": {"a": 4.686, "b": 7.057, "c": 8.341, "alpha": 92.62, "beta": 95.51, "gamma": 101.29}, "sites": [["Li", "2i", 0.1804, 0.3529, 0.4726], ["H", "2i", 0.0032, 0.0753, 0.2818], ["H", "2i", 0.2344, 0.9757, 0.6078], ["H", "2i", 0.3348, 0.8078, 0.9541], ["H", "2i", 0.3718, 0.7324, 0.6853], ["C", "2i", 0.4065, 0.6729, 0.9729], ["C", "2i", 0.4048, 0.5984, 0.1241], ["C", "2i", 0.5022, 0.5744, 0.8471], ["O", "2i", 0.11, 0.8623, 0.6471], ["O", "2i", 0.0796, 0.5903, 0.3586], ["O", "2i", 0.1892, 0.8893, 0.2162], ["O", "2i", 0.4387, 0.2068, 0.5987], ["O", "2i", 0.5074, 0.641, 0.6972], ["S", "2i", 0.298, 0.7291, 0.2853]], "relaxed_in": "r²SCAN+rVV10", "starting_structure": "a measured one from the Crystallography Open Database"}, "values": {"net_doping_per_cm3": [1e+18, 1e+19, 1e+20, 1e+21], "seebeck_coefficient_microvolt_per_K": {"300 K": [-696, -498, -300, -105], "600 K": [-740, -541, -342, -138], "900 K": [-753, -555, -356, -149]}, "seebeck_coefficient_with_scattering_by_density_of_states_microvolt_per_K": {"300 K": [-682, -484, -286, -100], "600 K": [-735, -536, -338, -137], "900 K": [-751, -552, -353, -147]}, "seebeck_coefficient_by_axis_microvolt_per_K": {"best conducting": {"300 K": [-708, -509, -311, -117], "600 K": [-747, -548, -349, -144], "900 K": [-757, -559, -359, -151]}, "second": {"300 K": [-666, -467, -268, -60], "600 K": [-705, -506, -307, -101], "900 K": [-726, -527, -328, -122]}, "third": {"300 K": [-719, -520, -323, -136], "600 K": [-780, -582, -383, -184], "900 K": [-792, -594, -395, -190]}}, "conductivity_over_relaxation_time_1e18_per_ohm_m_s": {"300 K": [0.0045, 0.045, 0.44, 3.8], "600 K": [0.0034, 0.034, 0.33, 2.9], "900 K": [0.0026, 0.026, 0.26, 2.3]}, "conductivity_over_relaxation_time_by_axis_1e18_per_ohm_m_s": {"best conducting": {"300 K": [0.0093, 0.093, 0.92, 8.5], "600 K": [0.0075, 0.075, 0.74, 6.7], "900 K": [0.006, 0.06, 0.59, 5.3]}, "second": {"300 K": [0.0038, 0.038, 0.36, 2.4], "600 K": [0.0021, 0.021, 0.21, 1.5], "900 K": [0.0014, 0.014, 0.14, 1.1]}, "third": {"300 K": [0.00045, 0.0045, 0.045, 0.44], "600 K": [0.00044, 0.0044, 0.044, 0.43], "900 K": [0.00041, 0.0041, 0.041, 0.4]}}, "fermi_level_above_the_conduction_band_bottom_eV": {"300 K": [-0.16, -0.1, -0.04, 0.04], "600 K": [-0.36, -0.24, -0.12, 0.02], "900 K": [-0.58, -0.4, -0.22, -0.02]}, "conductivity_mass_in_electron_masses": {"300 K": [6.3, 6.3, 6.4, 7.5], "600 K": [8.4, 8.4, 8.5, 9.7], "900 K": [11, 11, 11, 13]}, "seebeck_mass_in_electron_masses": {"300 K": [4.8, 4.8, 4.7, 3.8], "600 K": [3.4, 3.4, 3.3, 2.7], "900 K": [2.5, 2.5, 2.4, 2.0]}, "highest_power_factor_over_relaxation_time_1e10_W_per_m_K2_s": {"300 K": 5.5, "600 K": 6.3, "900 K": 5.6}, "doping_at_that_power_factor_per_cm3": {"300 K": 4e+20, "600 K": 5e+20, "900 K": 6e+20}, "seebeck_coefficient_at_that_power_factor_microvolt_per_K": {"300 K": -182, "600 K": -194, "900 K": -199}, "gap_of_these_bands_eV": 4.18}, "ground_state": {"method": "r²SCAN+rVV10", "program": "dft", "energy_above_hull_meV_per_atom": 126, "magnetic_order": "none"}, "notes_on_the_results": {"notes": ["The electrons are so heavy that they may hop rather than move in bands, which the calculation assumes.", "The bands are r²SCAN's, corrected by a fit to HSE06's own levels at 41 k-points. Near the edges the fit misses a point that is left out of it by about 1 meV, on average.", "The bands have a gap of 4.18 eV, against a gap of 3.39 eV in r²SCAN with spin–orbit coupling.", "Within 0.3 eV of their bottom, the conduction bands have minima at the zone-boundary point k = (0, 0.5, 0) (one valley). Here k is in the reciprocal axes of the conventional cell. Valleys with a barrier of under 15 meV between them count as one. Where two bands cross, the interpolation can make the crossing look like a valley.", "The sums count the calculated bands' states within 1.2 eV of the band edges, with BoltzTraP2's limit on the Fermi function's argument (fd._FD_XMAX) set to 60. For the second set, our script finds the mean squared velocity at each energy in bins of 0.005 meV, on up to eight randomly shifted k-meshes.", "BoltzTraP2 interpolated the bands from 322 k-points that symmetry leaves distinct, and misses further points near the edges by about 1 meV. The crystal's lattice planes lie up to 8.3 Å apart, so each k-point near a band edge was put on a line of 16 across the zone, at right angles to those planes. As a check, the sums were repeated with lines of half as many, and with a Fourier series that is smoother from one line to the next, each time with other random shifts. That changes the given tables of Seebeck coefficients and conductivities by 1% or less, with a coefficient's size taken as at least 86 μV/K and at most 500.", "The values without an axis are for grains of all orientations side by side. In so low a symmetry the axes are the conductivity's principal ones, which are found anew at each doping and temperature. It can conduct under 5% as well along the third as it does at best, so the coefficient there is of little use."]}, "run_times": {"this_property": ["r²SCAN single point, 2 runs (28 atoms): 6 s (40 k-points) and 15 s (160 k-points) on 16 vCPUs (AMD EPYC).", "r²SCAN single point with band energies, 2 runs (28 atoms, 40 k-points): 10 s (bands at 23 k-points) and 15 s (bands at 141 k-points) on 16 vCPUs (AMD EPYC).", "r²SCAN+SOC single point with band energies, 3 runs (28 atoms, 40 k-points): from 16 s (bands at 10 k-points) to 36 s (bands at 82 k-points) on 16 vCPUs (AMD EPYC), summing to 75 s.", "Gaussian-process model of a hybrid's correction to the bands, 3 runs: 1 s each on 4 vCPUs (Intel Xeon), summing to 3 s.", "HSE06+SOC single point with band energies, 2 runs (28 atoms, 16 k-points, light settings): 85 s (bands at 13 k-points) and 1.9 min (bands at 18 k-points) on 16 vCPUs (AMD EPYC).", "r²SCAN+SOC single point with band energies, 2 runs (28 atoms, 40 k-points, bands at 123 k-points): 2.0 to 2.2 min each on 16 vCPUs (Intel Xeon).", "BoltzTraP2, band interpolation and Boltzmann transport, 3 runs (28 atoms, 3 bands): from 8 s (162 irreducible k-points) to 11 s (322 irreducible k-points) on 4 vCPUs (AMD EPYC), summing to 28 s.", "BoltzTraP2, band interpolation and search for valleys (28 atoms, 3 bands, 82 irreducible k-points): 3 s on 4 vCPUs (AMD EPYC).", "Together these used 2.6 vCPU-hours."]}}